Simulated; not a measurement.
{"formula": "CaMoO3", "space_group": "P2_1/c", "property": "surface energy and band edges", "of": {"face": "(1 0 0)", "terminations": ["O, with Mo at 0.38 Å and O at 0.75 Å beneath it as cut", "CaO, with O at 1.53 Å beneath it as cut"]}, "method": {"name": "r²SCAN+U (U = 2.7 eV on Mo) on a slab, with HSE06 for the band edges that are marked so", "program": "dft", "known_error": "Magnets with a gap are untested, and on ten faces of other crystals ionisation energies were on average 0.8 eV too low in r²SCAN and 0.4 eV off in HSE06, and up to 1.7 and 1.1 too low. No slab in those tests had a U."}, "notes": ["Those differ slightly, which adds to the error of any difference between the runs, and can by itself fail a check.", "The slab was started in the crystal's magnetic order, and no other was tried at the face.", "The band edges are the crystal's own, and leave out the face's states in the gap, which either side may hold.", "The moments are sizes, for each element's outermost atoms, however deep those lie. Each is within a sphere whose radius is about 0.4 of its atom's shortest bond, so a change in that bond at the face changes the value by that alone.", "The cut breaks 19.3 Ca–O (2.34 to 2.72 Å) and 6.4 Mo–O (2.01 Å) bonds per nm², for the two new faces together.", "The slab's two sides differ, so its energy and stress are their means, and any pair of numbers is in the order of the terminations.", "The slab is bare and stoichiometric. A learned potential (PET-OMat) chose its cut and starting positions, from which r²SCAN+U relaxed it, with its middle held. A reconstruction may have been missed.", "The remaining notes are on the crystal's structure and ground state.", "The gap in r²SCAN+U may be too narrow, but a U on Mo or W can also open a gap in a crystal that is really a metal.", "r²SCAN+U can choose the wrong magnetic order, or give one to a crystal that really has none."], "caution": "Some of these results are doubtful; see the notes after them.", "structure": {"cell": {"a": 7.711, "b": 5.466, "c": 5.692, "beta": 89.97}, "sites": [["Ca", "4e", 0.2502, 0.0164, 0.4458], ["Mo", "2a", 0, 0, 0], ["Mo", "2b", 0.5, 0, 0], ["O", "4e", 0.0486, 0.2037, 0.6957], ["O", "4e", 0.2503, 0.5951, 0.5308], ["O", "4e", 0.4482, 0.1933, 0.709]], "relaxed_in": "r²SCAN+U (U = 2.7 eV on Mo)", "starting_structure": "a calculated one from the Alexandria database", "slab": {"atoms": 60, "thickness_A": 23.1, "surface_cell": {"a": 5.47, "b": 5.69, "gamma": 90.0}}}, "values": {"mean_surface_energy_J_per_m2": 1.32, "ionisation_energy_eV": [4.23, 2.82], "electron_affinity_eV": [3.05, 1.64], "ionisation_energy_hse06_eV": [4.23, 2.72], "electron_affinity_hse06_eV": [2.85, 1.34], "empty_surface_states_below_conduction_bottom_eV": 0.51, "mean_tensile_surface_stress_averaged_over_directions_N_per_m": 1.1, "outer_atoms_move_out_from_slab_middle_A": [{"O": -0.08}, {"O": 0.0, "Ca": -0.24}], "moment_within_spheres_of_topmost_atoms_μB": [{"Mo": 0.93}, {"Mo": 1.01}], "their_moment_within_spheres_in_the_crystal_μB": [{"Mo": 1.05}, {"Mo": 1.05}]}, "ground_state": {"method": "r²SCAN+U", "program": "dft", "energy_above_hull_meV_per_atom": 0, "magnetic_order": "antiferromagnetic"}, "notes_on_the_results": {"notes": ["In HSE06 the crystal and the slab may have their open shells in different states, so its band edges are less sure.", "In the slab's middle, the orbitals that have a U started from the crystal's own filling. Near its faces they went on from a thinner slab's, which had started from that too. The free atoms were slightly shaken. Some or all of the outer Mo ions ended in another filling than the crystal's. The outer ions' other fillings weren't searched, and one may lie lower.", "Another cut of this face, which the learned potential puts about as low or lower, wasn't calculated to the end or failed a check.", "The remaining notes are on the crystal's structure and ground state.", "The crystal's structure is within 0.1 Å of space group Pnma."]}, "run_times": {"this_property": ["The learned potential PET-OMat, first guess at the structure, which DFT may not use (20 atoms): 8 s on 4 vCPUs (AMD EPYC).", "The learned potential PET-OMat, screening and relaxations of candidate slabs, 3 runs (at most 96 atoms): from 99 s (1 face) to 6.2 min (14 faces) on 16 vCPUs (AMD EPYC), summing to 9.7 min.", "r²SCAN+U single point, 15 runs (spin-polarised): from 12 s (20 atoms, 60 k-points) to 2.3 min (60 atoms, 30 k-points, cell with vacuum) on 16 vCPUs (AMD EPYC), summing to 13 min.", "r²SCAN+U relaxation in a fixed cell, 10 runs (spin-polarised): from 36 s (20 atoms, 60 k-points, 6 steps) to 4.3 min (40 atoms, 9 k-points, cell with vacuum, 11 steps) on 16 vCPUs (AMD EPYC), summing to 19 min.", "r²SCAN+U single point with band energies, 4 runs (spin-polarised): from 10 s (20 atoms, 36 k-points, bands at 1 k-point) to 4.2 min (60 atoms, 30 k-points, bands at 38 k-points, cell with vacuum) on 16 vCPUs (AMD EPYC), summing to 9.3 min.", "HSE06 single point with band energies (20 atoms, 36 k-points, bands at 4 k-points, spin-polarised): 79 s on 16 vCPUs (AMD EPYC).", "PBEsol+U single point, 2 runs (20 atoms, 12 k-points, spin-polarised): 7 s each on 4 vCPUs (Intel Xeon).", "PBEsol+U search for the lowest filling of the orbitals (20 atoms, 12 k-points, spin-polarised, light settings): 39 s on 4 vCPUs (Intel Xeon).", "HSE06 single point with band energies (20 atoms, 36 k-points, bands at 4 k-points, spin-polarised): 6.2 min on 16 vCPUs (AMD EPYC).", "HSE06 single point, 3 runs (40 atoms, spin-polarised, cell with vacuum): from 30 min (6 k-points) to 54 min (9 k-points) on 16 vCPUs (AMD EPYC), summing to 2.0 h.", "r²SCAN+U single point, 2 runs (60 atoms, spin-polarised, cell with vacuum): 3.2 min (16 k-points) and 48 min (100 k-points) on 32 vCPUs (AMD EPYC).", "Together these used 75 vCPU-hours.", "These runs were for 4 cuts of its faces together."]}}